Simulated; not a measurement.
{"formula": "KTlAsSe3", "space_group": "Pmmn", "property": "Bader charges", "method": {"name": "r²SCAN+rVV10, with Bader's analysis of the density", "program": "our DFT code", "known_error": "In our tests on over 100 crystals, our DFT code's and VASP's mean charges of an element differed by 0.01 e in the median, and by about 0.3 e at most, in perchlorates, where our DFT code's match a calculation with all the electrons."}, "notes": ["Sites are numbered by element in the order of the structure's list, and are given only where an element's atoms differ by 0.05 e or more.", "A Bader charge is not an oxidation state: in a salt it's usually smaller, and in an alloy it also counts how the atoms share the space.", "Our own script averages the atoms' charges, and gives any maximum of the density on a bond between two like atoms of a non-metal or metalloid to those atoms.", "Electrons between the atoms, as in an electride, count as an atom's unless the density has a maximum there.", "The values leave out spin–orbit coupling."], "values": {"mean_charges_e": {"K": 0.82, "Tl": 0.57, "As": 0.53, "Se": -0.64}, "charges_of_unlike_sites_e": {"Se1": -0.58, "Se2": -0.67}, "mean_basin_volumes_Å3": {"K": 22.0, "Tl": 32.2, "As": 20.0, "Se": 36.3}}, "structure": {"origin_choice": 2, "cell": {"a": 4.455, "b": 7.365, "c": 11.168}, "sites": [["K", "2a", 0.25, 0.25, 0.1574], ["Tl", "2b", 0.25, 0.75, 0.4464], ["As", "2a", 0.25, 0.25, 0.816], ["Se", "2b", 0.25, 0.75, 0.0805], ["Se", "4e", 0.25, 0.5027, 0.6894]], "relaxed_in": "r²SCAN+rVV10", "starting_structure": "a calculated one from the Alexandria database"}, "ground_state": {"method": "r²SCAN+rVV10", "program": "our DFT code", "energy_above_hull_meV_per_atom": 38, "magnetic_order": "none"}, "notes_on_the_results": {"notes": ["The remaining notes are on the crystal's structure and ground state.", "The crystal's relaxation began in space group P2_1/m with 12 atoms in the primitive cell, and ended within 0.03 Å of the higher symmetry of space group Pmmn."]}, "run_times": {"this_property": ["Our DFT code, r²SCAN+rVV10 single point with Bader charges (12 atoms, 240 k-points): 32 s on 16 vCPUs (Intel Xeon)."]}}